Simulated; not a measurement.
{"formula": "Mg3Rh2", "space_group": "P4/mbm", "property": "Bader charges", "method": {"name": "r²SCAN, with Bader's analysis of the density", "program": "our DFT code", "known_error": "In our tests on over 100 crystals, our DFT code's and VASP's mean charges of an element differed by 0.01 e in the median, and by about 0.3 e at most, in perchlorates, where our DFT code's match a calculation with all the electrons."}, "notes": ["A Bader charge is not an oxidation state: in a salt it's usually smaller, and in an alloy it also counts how the atoms share the space.", "Our own script averages the atoms' charges, and gives any maximum of the density on a bond between two like atoms of a non-metal or metalloid to those atoms.", "Electrons between the atoms, as in an electride, count as an atom's unless the density has a maximum there."], "values": {"mean_charges_e": {"Mg": 1.53, "Rh": -2.29}, "mean_basin_volumes_Å3": {"Mg": 6.2, "Rh": 32.4}}, "structure": {"cell": {"a": 6.813, "c": 3.6}, "sites": [["Mg", "2a", 0, 0, 0], ["Mg", "4h", 0.1579, 0.6579, 0.5], ["Rh", "4g", 0.3599, 0.8599, 0]], "relaxed_in": "r²SCAN", "starting_structure": "a calculated one from the Alexandria database"}, "ground_state": {"method": "r²SCAN", "program": "our DFT code", "energy_above_hull_meV_per_atom": 52, "magnetic_order": "none"}, "notes_on_the_results": {"notes": ["The remaining notes are on the crystal's structure and ground state.", "The crystal lies 52 meV per atom above another structure of this formula, one built by analogy with a form of Rh₂Pt₃, in space group I4/mmm."]}, "run_times": {"this_property": ["Our DFT code, r²SCAN single point with Bader charges (10 atoms, 504 k-points): 17 s on 4 vCPUs (AMD EPYC)."]}}